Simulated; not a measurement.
{"formula": "La2TiPt4Ge3", "space_group": "P-4m2", "property": "orbital make-up of the electronic states", "method": {"name": "r²SCAN, with Löwdin's projections of the states", "program": "our DFT code", "known_error": "In our tests on 61 crystals, our DFT code and VASP agreed within 0.05 eV on a centre and 1 point on a share nine times in ten, but another choice of orbitals often changes a share by 10 to 60% of itself, and typically moves a centre by 0.1 eV, or by 0.3 for an early metal's d and 0.7 for a metal's p."}, "notes": ["Our DFT code projects the states on free atoms' orbitals, made orthogonal by Löwdin's method, and our own script averages over energy, so counts and shares are approximate.", "A shell's centre is the mean energy of the middle 80% of its filled states, over all its element's atoms, and its marks are the means around their 10% and 90% points. Its count includes its share of the bonds, so a formally empty shell has one too.", "Energies are from the Fermi level, and states are counted down to −12 eV, or −17 for La 5d, Ti 3d, Ge 4s and Ge 4p. A shell may have gaps between its marks, so its centre is a mean and needn't be a level. Weight in a distant band can pull a mark far out, and the centre too.", "Densities of states are of both spins, and are converged to about 5%, except beside narrow peaks and in dips. Those at the Fermi level are averaged over about 0.1 eV, so beside a steep edge they take in its tail.", "The rest of the states lies in shells that aren't named, such as most elements' outer s, or in no orbital, as between the atoms. Most metals' empty p shells aren't projected on, so their neighbours' counts and shares take in part of that weight.", "The d shell of La is wide enough to take in part of the neighbours' states, so its weight in the filled states and at the Fermi level can be too high.", "The f shell of La is empty in the free atom, so its count is mixed in from other states, and its weight in the filled states and at the Fermi level depends much on the projection.", "These states are calculated without spin–orbit coupling, which would split Pt 5d."], "caution": "The crystal's structure or ground state is in some doubt; see the notes after the results.", "values": {"filled_shells": {"La 5d": {"electrons_per_atom": 2.2, "centre_eV": -2.62, "lower_mark_eV": -7.5, "upper_mark_eV": -0.3}, "La 4f": {"electrons_per_atom": 0.2, "centre_eV": -2.15, "lower_mark_eV": -5.2, "upper_mark_eV": -0.2}, "Ti 3d": {"electrons_per_atom": 2.8, "centre_eV": -2.09, "lower_mark_eV": -4.9, "upper_mark_eV": -0.2}, "Pt 5d": {"electrons_per_atom": 8.9, "centre_eV": -3.94, "lower_mark_eV": -5.5, "upper_mark_eV": -2.1}, "Ge 4s": {"electrons_per_atom": 1.4, "centre_eV": -9.32, "lower_mark_eV": -10.5, "upper_mark_eV": -3.1}, "Ge 4p": {"electrons_per_atom": 2.9, "centre_eV": -3.72, "lower_mark_eV": -6.1, "upper_mark_eV": -0.7}}, "states_at_the_fermi_level_per_eV_per_atom": 0.64, "mean_states_per_eV_per_atom_in_ranges_from_the_fermi_level": {"−1.5 to 0 eV": 0.61, "−0.3 to 0 eV": 0.59, "0 to 0.3 eV": 0.7, "0 to 1.5 eV": 0.5}, "shares_at_the_fermi_level_percent": {"La 5d": 24, "Ti 3d": 21, "Pt 5d": 20, "Ge 4p": 19, "La 4f": 3, "Ge 4s": 2, "the rest": 11}, "states_at_the_fermi_level_per_eV_per_atom_of_its_element": {"La 5d": 0.78, "La 4f": 0.1, "Ti 3d": 1.34, "Pt 5d": 0.32, "Ge 4s": 0.042, "Ge 4p": 0.4}}, "structure": {"cell": {"a": 4.352, "c": 10.334}, "sites": [["La", "2g", 0, 0.5, 0.2538], ["Ti", "1a", 0, 0, 0], ["Pt", "1c", 0.5, 0.5, 0.5], ["Pt", "1d", 0, 0, 0.5], ["Pt", "2g", 0, 0.5, 0.8682], ["Ge", "1b", 0.5, 0.5, 0], ["Ge", "2g", 0, 0.5, 0.6289]], "relaxed_in": "r²SCAN", "starting_structure": "a calculated one from the Alexandria database"}, "ground_state": {"method": "r²SCAN", "program": "our DFT code", "energy_above_hull_meV_per_atom": 58, "magnetic_order": "antiferromagnetic", "kind_of_order_is_decided_in_this_method": false}, "notes_on_the_results": {"notes": ["Within 1.5 eV of the Fermi level the density of states, per eV and atom and averaged over about 0.1 eV, is highest (1.17) at the upper end of that range. Within 1.5 eV of the Fermi level it is lowest (0.17) at +0.95 eV.", "The remaining notes are on the crystal's structure and ground state.", "The magnetic order is undecided, since the lowest states are too close to rank with confidence. DFT often gives a metal weak moments that the real one lacks, so this one's may not be real."]}, "run_times": {"this_property": ["Our DFT code, r²SCAN single point with density of states, 2 runs (20 atoms, 900-point k-mesh for the density of states, spin-polarised): 3.0 min (192 k-points) and 4.1 min (432 k-points) on 16 vCPUs (AMD EPYC)."]}}